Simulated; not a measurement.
{"step": "SiF2N(CH3)2* → SiFN(CH3)2* + F*", "face": "PtSi(011)", "about": "Part of a network of reactions for the thermal atomic layer deposition of PtSi on itself. The slab was cut from the crystal at rev-vdW-DF2's lattice (a = 5.657, b = 3.626, c = 5.967 Å), and is 8.2 Å thick, with its lowest 50% of atoms held and Si outermost. In rev-vdW-DF2 it had the lowest surface energy of 37 endings of 9 low-index faces that aren't polar, each in its smallest cell, at chemical potentials midway between those of the film's equilibria with its two neighbouring solids. In rev-vdW-DF2's tests of this slab with Cl, CO and an adatom, a finer k-mesh than the energies' moved an energy of adsorption by up to 0.02 eV (1.4%), and more held layers by 0.11 eV (9.7%), where the percentages are of those energies' mean size.", "method": "Plane-wave PAW DFT in our DFT code. rev-vdW-DF2 made the structures and vibrations, from starts that learned potentials proposed, and r²SCAN+rVV10, optB88-vdW and RPBE are single points on those structures. optB88-vdW is close kin to rev-vdW-DF2, so their agreement shows little, and RPBE has no dispersion, so it binds large fragments too weakly. A star marks what is adsorbed. Each fragment is alone in its cell on a clean face, where a film that grows is crowded and rough. Energies are electronic, with no zero-point energy unless they say so. The slab is Pt48Si48, with its lowest 48 atoms held, in a cell of 1.58 nm² by 27.5 Å, with a dipole correction. Its k-mesh is 2×2 shifted for structures and 2×2 shifted for energies, which are extrapolated from a Gaussian smearing of 0.2 eV. Each energy had a search for lower electronic states. rev-vdW-DF2's also tested for a magnet, and the other methods have spin only where it found one. Wavenumbers are with the slab held still, so by the reduced mass the stretch of a bond to one of its atoms is too low, by up to about half where that atom is much the lighter. Reactants and products are each at their lowest found, and apart, from runs that aren't among those timed here. Atoms count as bonded within 1.22 times the sum of their covalent radii plus 0.1 Å, and hollows of different stacking aren't told apart.", "search": "The learned potential PET-MAD began 18 scans and 40 guesses with the bonds half made, and refined the lowest, which it also tried at 24 other places. Another learned potential climbed from 32 copies of the lowest tops. DFT tried 3 of the lowest paths, and a lower one may exist. Moves between sites and conformers are taken to be faster than the step. One calculator jumped between all these structures, which is the likely cause of any warning on its trajectory's energy.", "known_errors": ["Against 15 barriers of small molecules on Ru, Rh, Ir and NiAl, derived from measurements (three are those of functionals that match molecular beams, one of them RPBE), the mean absolute error was 0.41 eV (46% of the mean size) in rev-vdW-DF2, 0.50 (55%) in r²SCAN+rVV10, 0.35 (39%) in optB88-vdW and 0.16 (18%) in RPBE. On average rev-vdW-DF2 put the 7 from the gas 0.56 eV (77%) too low, the 5 splittings on the surface 0.29 eV (31%) too low and the 3 recombinations 0.28 eV (22%) too high. In rev-vdW-DF2, 29 differences between them of over 0.2 eV (0.87 on average) were 58% off, and 86% had the right sign. So rev-vdW-DF2 missed our pass mark (0.2 eV and 25%, with differences under 50% off and 85% right in sign). RPBE met it. Trends between faces are barely tested. No measured case had a halogen, a precursor or a large ligand, or was on Mo or a silicide.", "A random 162 steps were searched again on PET-MAD alone, about three times as hard and from another seed. In rev-vdW-DF2 its top was over 0.1 eV lower (about 14% of a typical barrier) in 24, and that much higher in 11. Only 10 of the lower ones were converged saddles that lead to the products, and those were at most 0.5 eV lower.", "As a test of the program alone, VASP made r²SCAN+rVV10 single points on the same structures for 1099 steps of smaller fragments without spin. Its barriers differed from our DFT code's by a mean 0.004 eV (0.6% of their mean size), and by at most 0.03."], "outcome": "The top is a saddle that was converged on DFT's forces, with a negative curvature along its mode. DFT relaxations from its two sides gave the structures before and after it. Those could stop at 0.05 eV/Å, so either may be a shelf and no true minimum.", "top_above_the_reactants_eV": {"rev-vdW-DF2": 0.95, "r²SCAN+rVV10": 1.04, "optB88-vdW": 1.0, "RPBE": 0.97, "range": "0.09 eV, 9% of their mean size (0.09 eV without RPBE)"}, "reaction_energy_eV": {"rev-vdW-DF2": -0.11, "r²SCAN+rVV10": -0.15, "optB88-vdW": -0.05, "RPBE": -0.08, "range": "0.10 eV, of values near zero (0.10 eV without RPBE)", "signs": "agree"}, "rates": {"about": "By transition-state theory, at kT/h over the highest in free energy of the top and the two sides, with no tunnelling, diffusion or count of equivalent paths. Where two fragments meet, a constant is per site, and is to be multiplied by both coverages. The adsorbate's atoms vibrate harmonically on a rigid slab, with imaginary modes and those under 50 cm⁻¹ raised to that, which understates the entropy of what is loosely bound.", "°C": [200, 300, 400], "forward": {"rev-vdW-DF2_zero_point_change_to_the_top_eV": -0.06, "rev-vdW-DF2_prefactor_over_the_top_at_300_°C_per_s": "9.4e+12", "log10_rate_constant_per_s": {"rev-vdW-DF2": [3.4, 5.1, 6.3], "r²SCAN+rVV10": [2.5, 4.4, 5.7], "optB88-vdW": [2.9, 4.7, 6.0], "RPBE": [3.2, 4.9, 6.2], "range": [0.9, 0.7, 0.6], "range_without_RPBE": [0.9, 0.7, 0.6]}}, "backward": {"rev-vdW-DF2_zero_point_change_to_the_top_eV": -0.04, "rev-vdW-DF2_prefactor_over_the_top_at_300_°C_per_s": "1.8e+13", "log10_rate_constant_per_s": {"rev-vdW-DF2": [2.2, 4.2, 5.6], "r²SCAN+rVV10": [1.0, 3.2, 4.7], "optB88-vdW": [2.4, 4.3, 5.7], "RPBE": [2.5, 4.4, 5.7], "range": [1.5, 1.2, 1.0], "range_without_RPBE": [1.4, 1.1, 1.0]}}}, "in_rev-vdW-DF2": {"apart": {"SiF2N(CH3)2*": "N to 1 Si; Si to 1 Pt and 1 Si", "SiFN(CH3)2*": "N to 1 Si; Si to 2 Pt and 1 Si", "F*": "F to 1 Si"}, "along_the_path": {"before": {"eV_against_the_top_on_the_structures_mesh": -0.94, "parting_Si10–F12_Å": 1.61, "bonded": "N to 1 Si; Si to 1 Pt and 1 Si"}, "top": {"eV_against_the_top_on_the_structures_mesh": 0.0, "parting_Si10–F12_Å": 2.35, "bonded": "N to 1 Si; Si to 1 Pt and 1 Si; F to 1 Si"}, "after": {"eV_against_the_top_on_the_structures_mesh": -0.94, "parting_Si10–F12_Å": 3.92, "bonded": "N to 1 Si; Si to 2 Pt and 1 Si; F to 1 Si"}}, "at_the_top": {"bonds_to_the_slab_Å": {"N5–Si(s)": [1.96], "Si10–Pt(s)": [2.31], "Si10–Si(s)": [2.83], "F12–Si(s)": [1.71]}, "own_bonds_Å": {"C1–N5": 1.49, "N5–C6": 1.5, "N5–Si10": 1.89, "Si10–F11": 1.61}, "bader_charge_e": -0.48, "bader_charges_e": {"C1": 0.27, "N5": -1.53, "C6": 0.25, "Si10": 1.97, "F11": -0.84, "F12": -0.87}, "work_function_eV": {"clean": 5.07, "with_it": 4.33}, "d_band_centre_of_the_bonded_atoms_when_clean_eV": -3.52, "largest_move_of_a_slab_atom_Å": 0.18, "wavenumbers_cm-1": "142i 67 76 97 143 161 176 199 214 226 238 267 276 360 490 506 530 848 855 987 1074 1085 1151 1206 1387 1413 1419 1429 1443 1448 2925 2946 3002 3022 3023 3050", "structure_Å": "C1 0.00 0.00 2.57; H2 0.88 0.66 2.60; H3 0.29 -0.95 2.11; H4 -0.38 -0.17 3.59; N5 -1.06 0.65 1.75; C6 -1.42 1.99 2.33; H7 -1.72 1.87 3.38; H8 -0.54 2.65 2.26; H9 -2.24 2.45 1.75; Si10 -2.67 -0.29 1.45; F11 -3.18 -0.54 2.95; F12 -1.75 -2.44 1.54; Si(s) -0.58 0.76 -0.14; Pt(s) -2.63 -0.47 -0.85; Si(s) -1.78 -2.69 -0.15"}}, "run_times": ["a search for a fragment's poses with the learned potential PET-MAD (108 atoms): 738 s on 16 vCPUs (AMD EPYC).", "a search for a step's saddles with the learned potential PET-MAD (108 atoms): 1,566 s on 16 vCPUs (AMD EPYC).", "rev-vdW-DF2 search for a saddle and its ends in our DFT code, with the learned potential PET-MAD choosing the steps (108 atoms): 5,528 s on 16 vCPUs (Intel Xeon).", "rev-vdW-DF2 relaxation of a slab in our DFT code (96 atoms): 43 s on 16 vCPUs (AMD EPYC).", "rev-vdW-DF2 single point on a slab in our DFT code, with a search for lower electronic states, 3 runs (96 to 108 atoms): 36 to 948 s each on 16 vCPUs (AMD EPYC, Intel Xeon).", "r²SCAN+rVV10 single point on a slab in our DFT code, with a search for lower electronic states, 2 runs (96 to 108 atoms): 139 to 433 s each on 16 vCPUs (AMD EPYC, Intel Xeon).", "optB88-vdW single point on a slab in our DFT code, with a search for lower electronic states, 2 runs (96 to 108 atoms): 39 to 117 s each on 16 vCPUs (AMD EPYC, Intel Xeon).", "RPBE single point on a slab in our DFT code, with a search for lower electronic states, 2 runs (96 to 108 atoms): 25 to 39 s each on 16 vCPUs (AMD EPYC).", "searches for saddles and their ends with a learned potential, and not DFT (108 atoms): 14 s on one shared H100.", "rev-vdW-DF2 force constants of an adsorbate by finite differences in our DFT code, 2 runs (108 atoms): 1,265 to 1,792 s each on 16 vCPUs (AMD EPYC, Intel Xeon)."]}